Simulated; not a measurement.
{"formula": "La2TeO6", "space_group": "P2_12_12_1", "property": "Pockels effect", "method": {"name": "r²SCAN perturbation theory for χ⁽²⁾, the Raman tensors, the Born charges and the vibrations at Γ, in a clamped cell at 0 K and at low optical frequency", "program": "The DFT code, with our own scripts for combining those by Veithen, Gonze and Ghosez's formula", "known_error": "In our tests on ten bulk crystals with gaps over 1.5 eV in r²SCAN, a main entry was typically 16% from the measured one and 0.6 to 1.3 times it, but three or four times off against films of AlN and GaN, and other entries were rougher."}, "notes": ["r is in Voigt's notation, with x, y and z along a, b and c. Symmetry gives the entries that aren't listed, and all change sign in the inverted crystal.", "Each largest value is over all polarisations of the light and directions of the field. The field's sense, which isn't given, is the one that makes r positive, and its parts' signs follow that.", "A field E changes the refractive index n by −n³rE/2.", "The values leave out spin–orbit coupling.", "The remaining notes are on the crystal's structure and ground state.", "The gap in r²SCAN is typically 20 to 30% too narrow, by our tests."], "caution": "The crystal's structure or ground state is in some doubt; see the notes after the results.", "structure": {"cell": {"a": 5.527, "b": 9.481, "c": 10.396}, "sites": [["La", "4a", 0.0266, 0.1049, 0.4555], ["La", "4a", 0.0283, 0.2179, 0.8588], ["Te", "4a", 0.0407, 0.496, 0.3603], ["O", "4a", 0.0671, 0.8535, 0.0202], ["O", "4a", 0.1678, 0.9462, 0.2788], ["O", "4a", 0.176, 0.6341, 0.2472], ["O", "4a", 0.2018, 0.6371, 0.8252], ["O", "4a", 0.2157, 0.1115, 0.064], ["O", "4a", 0.2469, 0.5843, 0.491]], "relaxed_in": "r²SCAN", "starting_structure": "a calculated one from the Materials Project"}, "values": {"largest_r_pm_per_V": 0.94, "largest_n3r_pm_per_V": 7.06, "largest_n3r_over_the_permittivity_along_the_field_pm_per_V": 0.51, "of_the_largest_r": {"light_polarised": "at θ = 90° from z and φ = 45° from x", "field": "along c", "electrons_part_pm_per_V": 0.05, "ions_part_pm_per_V": 0.89, "clamped_permittivity_along_the_field": 13.8, "vibrations_that_give_most": [{"frequency_cm-1": 184, "part_pm_per_V": 0.53, "kinetic_energy": "65% on La, 19% on O and 16% on Te"}, {"frequency_cm-1": 147, "part_pm_per_V": 0.28, "kinetic_energy": "62% on O, 26% on La and 13% on Te"}]}, "r_pm_per_V": {"r63": 0.94, "r52": 0.11, "r41": 0.02}, "electrons_parts_pm_per_V": {"r63": 0.05, "r52": 0.04, "r41": 0.05}, "ions_parts_pm_per_V": {"r63": 0.89, "r52": 0.07, "r41": -0.02}, "refractive_indices_for_light_polarised": {"along a": 1.971, "along b": 1.951, "along c": 1.965}}, "ground_state": {"method": "r²SCAN", "program": "dft", "energy_above_hull_meV_per_atom": 0, "magnetic_order": "none"}, "notes_on_the_results": {"notes": ["The electrons' response keeps r²SCAN's own gap, which is about 3.9 eV on its k-mesh, though a mesh can miss the band edges. The cell is clamped, as above its acoustic resonances, so the part that a piezoelectric strain adds is left out.", "The product n³r is largest for about the same light and field as r.", "The ratio of n³r to the clamped permittivity along the field is largest for about the same light and field as r.", "The remaining notes are on the crystal's structure and ground state.", "Learned potentials relaxed some other structures of this formula and put them higher, and DFT didn't calculate them, so one may still be lower."]}, "run_times": {"this_property": ["r²SCAN DFPT Raman tensors and χ⁽²⁾ with their ground state (36 atoms, 12 k-points, 24-point k-mesh for the density and further k-points of its own for the field's response): 10 min on 16 vCPUs (Intel Xeon).", "r²SCAN DFPT Γ-point phonons, permittivity and Born charges with their ground state (36 atoms, 24 k-points, further k-points of its own for the field's response): 4.5 min on 16 vCPUs (AMD EPYC).", "Together these used 3.9 vCPU-hours."]}}